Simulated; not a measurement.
{"formula": "Ag7Te3Se", "space_group": "Cm", "property": "relaxed structure and formation energy", "method": {"name": "r²SCAN+rVV10", "program": "dft", "known_error": "On compounds with a large volume per atom in our tests, it missed measured formation enthalpies by 0.06 eV per atom and volumes by 1.7% on average. Its competing phases and elements may have used any of our builds. Put on one zero, their energies agreed within 0.13 meV per atom in nine of ten, but about one magnetic run in fifty ended in another state."}, "notes": ["A learned potential took the relaxation's first steps, and DFT finished it. No distortion of lower symmetry was looked for, except any that an order of spins or orbitals brings, so the crystal may be unstable against one.", "The values with spin–orbit coupling rest on a further run, with no atom moved. All the others leave it out.", "The hull is built from a list of measured and predicted phases of these elements, in the same method. Most of those were relaxed by a learned potential and then loosely by DFT, which in a few left the potential's cell as it was.", "In our tests the cohesive energies of 22 transition metals missed by 0.4 eV per atom on average, and a compound carries its elements' errors in proportion.", "The states at the Fermi level are averaged over about 0.1 eV.", "A label such as Ag1 counts that element's sites, in the structure's order.", "The formation energy is relative to fcc Ag, trigonal Te and trigonal Se.", "Our list of phases has no other structure of this formula, so none was compared."], "values": {"formation_energy_eV_per_atom": -0.045, "energy_above_hull_meV_per_atom": 45, "cohesive_energy_eV_per_atom": 2.99, "band_gap_eV": 0.0, "states_at_fermi_level_per_eV_per_atom": 0.39, "unenhanced_sommerfeld_coefficient_mJ_per_K2_per_mol_of_atoms": 0.92, "density_g_per_cm3": 7.63, "volume_Å3_per_atom": 24.08, "magnetic_order": "none", "formation_energy_with_spin_orbit_eV_per_atom": -0.042, "band_gap_with_spin_orbit_eV": 0.0, "states_at_fermi_level_with_spin_orbit_per_eV_per_atom": 0.36, "dimensions_of_bonding": 3, "is_polar": true, "nearest_neighbours_Å": {"Ag–Se": 2.66, "Ag–Te": 2.77}, "neighbours": {"Ag1 and Ag3": "1 Se at 2.74 to 2.78 Å, 3 Te at 2.86 to 2.94 Å and 3 Ag at 2.87 to 2.92 Å [AgSeTe₃, with angles of 97 to 121°]", "Ag2": "1 Se at 2.88 Å, 3 Te at 2.89 Å and 4 Ag (1 at 2.90, 2 at 2.91 and 1 at 2.92 Å)", "Ag4": "1 Se at 2.66 Å, 3 Te (1 at 2.77, 1 at 2.90 and 1 at 2.94 Å) and 3 Ag (1 at 2.91, 1 at 2.94 and 1 at 3.31 Å) [AgSeTe₃, with angles of 85 to 123°]", "Ag5": "1 Se at 2.79 Å, 3 Te (1 at 2.84, 1 at 2.85 and 1 at 2.91 Å) and 4 Ag (3 at 2.87 to 2.94 and 1 at 3.31 Å)", "Te1 and Te2": "7 Ag at 2.77 to 2.94 Å", "Se": "7 Ag at 2.66 to 2.88 Å"}, "lowest_mixture_of_other_formulas": [{"formula": "Ag2Te", "space_group": "P2_1/c", "share_of_atoms": 0.682, "formation_energy_eV_per_atom": -0.081, "structure_is_from": "the Materials Project"}, {"formula": "Ag2Se", "space_group": "P2_12_12_1", "share_of_atoms": 0.273, "formation_energy_eV_per_atom": -0.125, "structure_is_from": "the Materials Project"}, {"formula": "Te", "share_of_atoms": 0.045}], "energy_above_that_mixture_meV_per_atom": 45}, "structure": {"cell": {"a": 9.333, "b": 9.114, "c": 7.679, "beta": 125.8}, "sites": [["Ag", "2a", 0, 0, 0], ["Ag", "2a", 0.2284, 0, 0.4685], ["Ag", "2a", 0.4606, 0, 0.9335], ["Ag", "4b", 0.0456, 0.2673, 0.4411], ["Ag", "4b", 0.2949, 0.2541, 0.9721], ["Te", "2a", 0.848, 0, 0.2341], ["Te", "4b", 0.4117, 0.264, 0.7034], ["Se", "2a", 0.3594, 0, 0.2097]], "relaxed_in": "r²SCAN+rVV10", "before_relaxation": {"source": "a calculated one from the Alexandria database", "space_group": "Cm", "cell": {"a": 9.431, "b": 9.265, "c": 7.853, "beta": 125.71}, "sites": [["Ag", "2a", 0, 0, 0], ["Ag", "2a", 0.2286, 0, 0.4686], ["Ag", "2a", 0.4594, 0, 0.9343], ["Ag", "4b", 0.0357, 0.2658, 0.4461], ["Ag", "4b", 0.2885, 0.2533, 0.9736], ["Te", "2a", 0.8482, 0, 0.2308], ["Te", "4b", 0.4039, 0.2624, 0.7062], ["Se", "2a", 0.3584, 0, 0.2101]]}}, "notes_on_the_results": {"notes": ["Through their 3 Te and 1 Se, Ag1 and Ag3 each share edges with 5 Ag, and corners with 14 Ag (Ag–Te/Se–Ag 87 to 176°). Through their 3 Te and 1 Se, Ag2 and Ag5 each share edges with 6 Ag, and corners with 12 Ag (Ag–Te/Se–Ag 95 to 177°). Through its 3 Te and 1 Se, Ag4 shares edges with 4 Ag, and corners with 16 Ag (Ag–Te/Se–Ag 87 to 177°).", "No lower state came from starting with parallel spins."]}, "run_times": {"relaxation_and_ground_state": ["The learned potential PET-MAD, first guess at the structure, which DFT may not use (11 atoms): 15 s on 4 vCPUs (AMD EPYC).", "r²SCAN+rVV10 single point, 5 runs (11 atoms): from 18 s (32 k-points, spin-polarised) to 3.0 min (128 k-points, spin-polarised, light settings) on 4 vCPUs, summing to 5.4 min.", "r²SCAN+rVV10 relaxation (11 atoms, 128 k-points, 8 steps): 1.9 min on 4 vCPUs (Intel Xeon 6975P-C).", "r²SCAN+rVV10 single point with band energies (11 atoms, 180 k-points, bands at 242 k-points): 34 s on 16 vCPUs (AMD EPYC).", "r²SCAN+rVV10 single point with density of states (11 atoms, 75 k-points, 600-point k-mesh for the density of states): 40 s on 16 vCPUs (Intel Xeon).", "r²SCAN+rVV10+SOC single point with density of states (11 atoms, 75 k-points, 600-point k-mesh for the density of states): 63 s on 16 vCPUs (AMD EPYC).", "Together these used 67 vCPU-minutes."]}}